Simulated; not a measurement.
{"property": "how strain changes a hop's barrier", "host": "4H-SiC", "formula": "SiC", "defect": "Te on a site of Si paired with a vacancy of Si", "symbol": "Te_Si–v_Si", "method": "Plane-wave PAW DFT, in a supercell of 160 sites with one k-point away from Γ, Gaussian smearing of 0.01 eV and no symmetry, at 0 K and without vibrations, dispersion or spin–orbit coupling. The starts are the lowest form and the highest saddle of the lowest path for long-range travel that a search with elastic bands had found in r²SCAN, without strain and with an older build. That path keeps the vacancy within 4.4 Å of the guest. r²SCAN relaxed the atoms to 0.005 eV/Å without strain, and to 0.01 at each strain of the series. The saddle, to twice those forces, came from a minimum-mode search that tested its curvature and order once but not its ends, and was mostly followed by relaxations across that mode and our own Newton steps along it. HSE06 and PBEsol each moved the atoms again, without strain. Each method has its own lattice and elastic constants, and its cutoff's middle is 450 eV in r²SCAN, 390 eV in HSE06 and 390 eV in PBEsol. Each relaxed cell was searched for lower electronic states. A strained one starts from the unstrained structure and magnetic order, so another form may come lower under strain. Dipoles come from the stress less the perfect supercell's, averaged over the defect's own symmetry. Charged formation energies have Kumagai and Oba's correction, with r²SCAN's static permittivity and its slope in the strain. Their dipoles take the band edge's own slope, in place of the program's estimated offset. A barrier is a plain difference of energies.", "known_error": "This kind missed its check against measurements. The main methods missed five measured migration volumes, all small, by 93% of their mean size on average. Only one was in a host with a gap, germanium, where r²SCAN has the right sign but over twice the size. No saddle's anisotropy was checked. A migration volume can depend on the supercell's size, mostly in oxides and Ge. In r²SCAN a larger supercell changed 13 of 77 migration volumes by over 10% and 0.5 Å³, with a median of 19% among those. Ten of them were among the 32 in oxides, and two among the five in Ge.", "definitions": "Strain and stress are positive in tension. The conventional cell's a lies along x and its b in the plane of x and y, and tensors are listed as xx, yy, zz, yz, xz and xy. The elastic dipole is minus the formation energy's slope in the strain, with the atoms' chemical potentials fixed. The relaxation volume is that energy's slope in the pressure, where 1 Å³ is 6.24 meV/GPa. It's the crystal's change of volume at a fixed number of sites. An atom's listed neighbours are only its nearest, and may leave out bonds that are over about a tenth longer. So these volumes and the series leave out the new site that a vacancy's atom may take elsewhere, which its formation volume and enthalpy would include. A charged defect's values depend on where its electrons go, and have the Fermi level tied to the valence band's top unless they name the conduction band. Where a strain splits either edge, dipoles and slopes take its mean. The barrier is the saddle's energy over the lowest form's, which needn't lie beside it, and leaves out the defect's formation. The migration dipole is the saddle's less the mean over the lowest form's orientations, and a positive migration volume means that pressure raises the barrier. Under biaxial strain the crystal is a film on the named plane with a free face, and under uniaxial stress a bar along the named direction with free sides, both by linear elasticity. Slopes are for the printed orientation under each equivalent plane or direction. The series takes at each sign the one that lowers the energy most, as if the defect could turn, and does so for the form and the saddle separately, so it gives the easiest copy of this hop, which needn't be enough for long-range travel. The barrier's slopes hold only while a strain splits the lowest form's orientations by less than kT.", "notes": ["This charge needn't be the stable one at a given Fermi level.", "The series changes the barrier by more than the margin at which the search met another saddle on this path, another form and another path's top. No such rival was strained, so at the larger strains this needn't be the barrier to travel.", "Without strain, one such path runs only within one plane, or any equivalent one, and the search found none as low that spreads further."], "host_crystal": {"space_group": "P6_3mc", "a_b_c_Å": {"r²SCAN": [3.078, 3.078, 10.077], "HSE06": [3.073, 3.073, 10.056], "PBEsol": [3.078, 3.078, 10.075]}, "volume_per_atom_Å3": {"r²SCAN": 10.33, "HSE06": 10.28, "PBEsol": 10.33}, "bulk_modulus_GPa": {"r²SCAN": 227, "HSE06": 233, "PBEsol": 222}, "elastic_constants_in_r²SCAN_GPa": {"C11": 524, "C12": 108, "C13": 51, "C33": 573, "C44": 172, "C66": 208}, "band_gap_eV": {"r²SCAN": 2.61, "HSE06": 3.15, "PBEsol": 2.12}, "gap_under_pressure_meV_per_GPa": {"r²SCAN": 2.2, "HSE06": 2.4, "PBEsol": 1.1}}, "lowest_form": {"charge": -2, "net_spin_μB": 0, "structure_in_r²SCAN": {"point_group_within_0.1_Å": "1", "in_words": "One Te has 1 C at 2.29 Å, 2 Si at 2.45 to 2.47 Å and 3 C at 2.72 to 2.75 Å, and lies 0.70 Å from a site of C, which in the perfect crystal has 4 neighbours at a mean 1.89 Å. One C has 3 C at 1.64 to 1.66 Å and 1 Te at 2.29 Å, and lies 0.23 Å from a site of Si, which in the perfect crystal has 4 neighbours at a mean 1.89 Å. A site of Si, which in the perfect crystal has 4 neighbours at a mean 1.89 Å, is empty, with 1 Te at 1.21 Å and 3 C at 2.00 to 2.15 Å from its middle.", "nearest_atoms_Å": ["C 1.80 -0.24 0.18", "Te -0.37 0.35 -0.25", "C 1.70 -1.75 -0.46", "C 3.03 0.65 -0.46", "C 1.70 -0.15 1.83", "C -3.04 0.85 -0.63", "C -1.44 -2.13 -0.66", "C -1.42 -0.10 2.22", "Si 0.07 2.72 0.15", "Si 0.06 0.75 -2.65"]}, "Bader_charges_and_volumes_in_r²SCAN": "Te -0.01 e and 21.8 Å³; C -0.22 e and 8.2 Å³; the perfect host's C -2.89 e and 16.4 Å³; the perfect host's Si +2.89 e and 4.2 Å³", "elastic_dipole_eV": {"r²SCAN": [-1.3, 7.1, 18.4, 1.0, 5.3, -5.5], "HSE06": [-1.7, 6.4, 17.4, 0.9, 5.1, -5.4], "PBEsol": [-4.0, 4.0, 15.4, 0.6, 5.3, -5.3]}, "relaxation_volume_Å3": {"r²SCAN": 5.7, "HSE06": 5.1, "PBEsol": 3.8}, "relaxation_volume_with_the_Fermi_level_at_the_conduction_band_Å3": {"r²SCAN": 5.0, "HSE06": 4.4, "PBEsol": 3.4}}, "saddle": {"charge": -2, "net_spin_μB": 0, "structure_in_r²SCAN": {"point_group_within_0.1_Å": "1", "in_words": "One Te has 4 C at 2.03 to 2.09 Å, and lies on a site of Si, which in the perfect crystal has 4 neighbours at a mean 1.89 Å. One Si lies between the sites, with 1 C at 1.72 Å and 1 C at 2.03 Å. A site of Si, which in the perfect crystal has 4 neighbours at a mean 1.89 Å, is empty, with 4 C at 1.95 to 2.06 Å from its middle. A site of Si, which in the perfect crystal has 4 neighbours at a mean 1.89 Å, is empty, with 4 C at 1.85 to 2.03 Å from its middle.", "nearest_atoms_Å": ["Si 0.85 0.10 -0.39", "Te -2.26 0.56 0.96", "C 0.71 -1.37 0.49", "C -0.66 1.50 0.14", "C 2.27 -0.19 -2.10", "C 2.27 1.43 0.20", "C -0.89 -0.21 -2.15", "C 0.69 0.57 3.00", "C -2.36 -1.38 0.29", "C 0.70 -3.16 -2.23", "C -2.37 0.56 3.03", "C -4.00 1.49 0.29"]}, "Bader_charges_and_volumes_in_r²SCAN": "Te +1.58 e and 15.4 Å³; Si +2.56 e and 5.7 Å³", "elastic_dipole_eV": {"r²SCAN": [7.4, 19.7, 20.2, -9.4, -0.1, 1.6], "HSE06": [7.2, 19.7, 19.5, -9.4, 0.3, 2.1], "PBEsol": [7.0, 17.4, 19.1, -8.5, 0.1, 2.0]}, "relaxation_volume_Å3": {"r²SCAN": 11.2, "HSE06": 10.7, "PBEsol": 10.5}, "relaxation_volume_with_the_Fermi_level_at_the_conduction_band_Å3": {"r²SCAN": 10.4, "HSE06": 9.9, "PBEsol": 10.1}}, "hop": {"largest_moves_between_its_ends": "Si by (0.1, 1.7, 2.4) Å", "barrier_eV": {"r²SCAN": 4.33, "HSE06": 4.6, "PBEsol": 4.76}, "migration_dipole_eV": {"r²SCAN": [4.5, 16.7, 1.8, -9.4, -0.1, 1.6], "HSE06": [4.9, 17.3, 2.1, -9.4, 0.3, 2.1], "PBEsol": [7.0, 17.4, 3.7, -8.5, 0.1, 2.0]}, "migration_volume_Å3": {"r²SCAN": 5.4, "HSE06": 5.6, "PBEsol": 6.7}, "slopes_of_the_barrier": {"meV_per_%_of_biaxial_strain": {"(0 0 1)": {"r²SCAN": -209, "HSE06": -218, "PBEsol": -236}}, "meV_per_%_of_strain_under_uniaxial_stress": {"[1 0 0]": {"r²SCAN": -10, "HSE06": -11, "PBEsol": -29}, "[1 1 0]": {"r²SCAN": -137, "HSE06": -145, "PBEsol": -144}, "[0 1 0]": {"r²SCAN": -104, "HSE06": -102, "PBEsol": -103}}}, "classical_rates_with_an_assumed_prefactor_of_1e13_per_s": {"at_400_°C": {"log10_of_hops_per_s": {"r²SCAN": -19.4, "HSE06": -21.4, "PBEsol": -22.6}, "factor_at_1_GPa_of_pressure": {"r²SCAN": 0.56, "HSE06": 0.55, "PBEsol": 0.49}, "range_of_the_methods_in_decades": 3.2}, "at_1000_°C": {"log10_of_hops_per_s": {"r²SCAN": -4.2, "HSE06": -5.2, "PBEsol": -5.8}, "factor_at_1_GPa_of_pressure": {"r²SCAN": 0.74, "HSE06": 0.73, "PBEsol": 0.68}, "range_of_the_methods_in_decades": 1.7}}}, "agreement_of_the_methods": "Each of the defect's volumes and slopes has 3 methods. Of the 9 that aren't close to zero, they agree on every sign, and their range is a median 11% of the largest size.", "series_in_r²SCAN": {"hydrostatic_pressure": {"volume_change_%": [-1.5, 0.0, 1.5], "pressure_GPa": [3.51, 0.0, -3.3], "lowest_form": {"mean_distance_from_Te_to_its_1_nearest_C_Å": [2.289, 2.29, 2.291], "mean_distance_from_an_empty_site_of_Si_to_its_neighbours_less_any_that_has_left_its_site_Å": [1.851, 1.874, 1.897]}, "saddle": {"mean_distance_from_Te_to_its_4_nearest_C_Å": [2.05, 2.06, 2.07], "mean_distance_from_an_empty_site_of_Si_to_its_neighbours_less_any_that_has_left_its_site_Å": [1.966, 1.982, 1.999]}, "barrier_eV": [4.45, 4.334, 4.22]}, "biaxial_strain_on_(0 0 1)": {"strain_%": [-2.0, -1.0, 0.0, 1.0, 2.0], "stress_GPa": [-13.58, -6.51, 0.0, 5.98, 11.45], "volume_change_per_unit_strain": 1.82, "lowest_form": {"mean_distance_from_Te_to_its_1_nearest_C_Å": [2.283, 2.287, 2.29, 2.293, 2.294], "mean_distance_from_an_empty_site_of_Si_to_its_neighbours_less_any_that_has_left_its_site_Å": [1.815, 1.844, 1.874, 1.906, 1.94]}, "saddle": {"mean_distance_from_Te_to_its_4_nearest_C_Å": [2.038, 2.049, 2.06, 2.071, 2.082], "mean_distance_from_an_empty_site_of_Si_to_its_neighbours_less_any_that_has_left_its_site_Å": [1.945, 1.962, 1.982, 2.004, 2.026]}, "barrier_eV": [4.761, 4.544, 4.334, 4.126, 3.922]}, "uniaxial_stress_along_[1 0 0]_unless_another_is_named": {"strain_%": [-1.0, 0.0, 1.0], "stress_GPa": [-5.12, 0.0, 4.86], "volume_change_per_unit_strain": 0.73, "lowest_form": {"direction": ["[1 0 0]", null, "[0 1 0]"], "mean_distance_from_Te_to_its_1_nearest_C_Å": [2.285, 2.29, 2.298], "mean_distance_from_an_empty_site_of_Si_to_its_neighbours_less_any_that_has_left_its_site_Å": [1.859, 1.874, 1.886]}, "saddle": {"direction": ["[1 0 0]", null, "[1 1 0]"], "mean_distance_from_Te_to_its_4_nearest_C_Å": [2.055, 2.06, 2.065], "mean_distance_from_an_empty_site_of_Si_to_its_neighbours_less_any_that_has_left_its_site_Å": [1.975, 1.982, 1.99]}, "barrier_eV": [4.396, 4.334, 4.279]}}, "run_times": ["r²SCAN relaxation and search for lower states of the perfect supercell, in the DFT code (160 atoms): 68 s on 8 vCPUs (AMD EPYC).", "r²SCAN relaxation and search for lower states, in the DFT code (159 atoms): 198 s on 8 vCPUs (Intel Xeon).", "r²SCAN relaxations and searches for lower states under strain of the perfect supercell, in the DFT code, 5 runs (160 atoms): 83 to 167 s each on 8 vCPUs (AMD EPYC).", "r²SCAN relaxations and searches for lower states under strain, in the DFT code (159 atoms): 788 s on 8 vCPUs (Intel Xeon).", "r²SCAN saddle search and search for lower states, in the DFT code (159 atoms): 1,159 s on 8 vCPUs (Intel Xeon).", "r²SCAN saddle searches and searches for lower states under strain, in the DFT code (159 atoms): 3,397 s on 8 vCPUs (Intel Xeon).", "HSE06 relaxation and search for lower states of the perfect supercell, in the DFT code (160 atoms): 23 s on one H100.", "HSE06 relaxation and search for lower states, in the DFT code (159 atoms): 23 s on one H100.", "HSE06 saddle search and search for lower states, in the DFT code (159 atoms): 27 s on one H100.", "PBEsol relaxation and search for lower states of the perfect supercell, in the DFT code (160 atoms): 33 s on 8 vCPUs (AMD EPYC).", "PBEsol relaxation and search for lower states, in the DFT code (159 atoms): 156 s on 8 vCPUs (Intel Xeon).", "PBEsol saddle search and search for lower states, in the DFT code (159 atoms): 93 s on 8 vCPUs (AMD EPYC)."]}